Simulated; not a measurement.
{"formula": "Cs2KUCl6", "space_group": "Fm-3m", "property": "magnetic ordering temperature, exchange couplings and magnons", "method": {"name": "r²SCAN+U (U = 1 eV on uranium) fit to collinear orders' energies, with a classical Monte Carlo", "program": "The DFT code and UppASD 6.0.2", "known_error": "Our tests had too few crystals with such spins to give its error."}, "notes": ["These values belong to the calculated collinear order, which may well not be the real one, and another order would have others.", "The couplings are from the energies of collinear orders, with the relaxed crystal held. 8 runs were made, in cells of up to 40 atoms. The k-meshes have 9 to 18 points.", "The remaining notes are on the crystal's structure and ground state.", "The ground state's moments on uranium are the spins alone, without the orbital moments that spin–orbit coupling brings. The real moments on uranium, and their order, may be quite different, or they may vanish.", "In our tests on UO₂, CeO₂ and CeF₃, the gap in r²SCAN+U was about 1 to 3 eV too narrow (against the measured gaps in Chen and Kaltsoyannis, J. Phys. Chem. C 126, 11426, 2022; Lukens et al., Chemical Science, 2023; and Itoh et al., Journal of Luminescence, 2009).", "With spin–orbit coupling a gap in r²SCAN+U is usually too narrow, so it needn't be nearer the real one than the gap without.", "r²SCAN+U can choose the wrong magnetic order, or give one to a crystal that really has none."], "caution": "Some of these results are doubtful; see the notes after them.", "values": {"curie_temperature_K": null}, "structure": {"cell": {"a": 11.435}, "sites": [["Cs", "8c", 0.25, 0.25, 0.25], ["K", "4a", 0, 0, 0], ["U", "4b", 0.5, 0.5, 0.5], ["Cl", "24e", 0.2598, 0, 0]], "relaxed_in": "r²SCAN+U (U = 1 eV on uranium)", "starting_structure": "a calculated one from the Alexandria database"}, "ground_state": {"method": "r²SCAN+U", "program": "dft", "energy_above_hull_meV_per_atom": 21, "magnetic_order": "ferromagnetic", "kind_of_order_is_decided_in_this_method": false}, "notes_on_the_results": {"notes": ["The fit is too poor for any of the figures below to be given as a value. Such a misfit comes from couplings of more than two spins, from orbitals that are filled differently in different orders, or from longer couplings than could be fitted.", "They are fitted to E = −Σ J e·e over pairs of unit vectors, so a positive J favours parallel spins. There is 1 coupling, out to 8.1 Å, which takes in those of longer bonds. The fit misses the energies by 0.00 meV per spin, where those energies span 0.03 meV per spin. The spins are U 3.0 μB, by the orders' net moments. Spin–orbit coupling is left out, and the functional describes the f moments of U badly, so what follows may be far from the truth.", "No coupling reaches 0.01 meV, so its spins are as good as free, and there are no values.", "The remaining notes are on the crystal's structure and ground state.", "The magnetic order is undecided, since the lowest states are too close to rank with confidence. The spins lie 8.1 Å or more apart and hardly couple, so they would be paramagnetic at all but the lowest temperatures."]}, "run_times": {"this_property": ["r²SCAN+U single point, 4 runs (20 atoms, spin-polarised): from 48 s (16 k-points) to 86 s (18 k-points) on 4 vCPUs (Intel Xeon), summing to 4.3 min.", "r²SCAN+U single point, 4 runs (40 atoms, 9 k-points, spin-polarised): 40 to 68 s each on 16 vCPUs (Intel Xeon), summing to 3.6 min.", "Together these used 76 vCPU-minutes."]}}